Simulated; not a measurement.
{"formula": "Mg2Pd9As", "space_group": "P4/mmm", "property": "optical response and colour of a metal", "method": {"name": "r²SCAN", "program": "dft", "known_error": "In our tests on 21 metals, its reflectance near 633 nm missed the measured one by 4 percentage points in the median, but by 19 to 28 in copper, TiN and AuAl₂, and in an earlier test by 38 in VN."}, "notes": ["The spectrum is that of independent particles, without local fields or spin–orbit coupling. The free electrons' damping isn't calculated, but taken as 0.1 eV. The transitions between bands are smeared by 0.1 eV, and their lifetimes, which would smooth peaks and dips, are left out.", "A reflectance is a flat surface's at normal incidence, and the colour is that of its mirror reflection in daylight. They and ε are means over polarisations. The film is free-standing and has that mean ε, and the sunlight is AM1.5G. The sphere is far smaller than the wavelength, and a value for a range is a mean over photon energy.", "The lowest plasmon is taken as the first energy at which ε₁ rises through zero with an ε₂ under 2, or under 5 if that zero is sharp."], "values": {"unscreened_plasma_energy_of_free_electrons_eV": 4.07, "polarisation_of_plasmon_and_onset": "none, as they are those of the mean ε", "lowest_plasmon_eV": null, "interband_onset_eV": null, "reflectance_percent": {"450 nm": 62, "550 nm": 62, "633 nm": 62, "650 nm": 63}, "permittivity_at_633_nm": {"ε1": -6.7, "ε2": 26}, "interband_ε2": {"0.5 eV": 80, "0.75 eV": 54, "1 eV": 38, "1.25 eV": 34, "1.5 eV": 31, "2 eV": 25, "3 eV": 12, "5 eV": 5.5}, "plasmonic_quality_−ε1/ε2_at_633_nm": 0.26, "colour_CIELAB": {"L*": 83, "a*": 0, "b*": 0, "C*": 0}, "sunlight_absorbed_by_an_opaque_piece_percent": 35, "daylight_through_a_10_nm_film_percent": 19, "width_of_hyperbolic_range_eV": 0.0, "absorption_of_a_small_sphere_in_water_um2_per_um3": {"400 to 700 nm": 14, "700 to 1350 nm": 4.3}, "mean_interband_ε2_from_800_to_2500_nm": 45}, "structure": {"cell": {"a": 3.915, "c": 11.852}, "sites": [["Mg", "2g", 0, 0, 0.3346], ["Pd", "1c", 0.5, 0.5, 0], ["Pd", "2e", 0, 0.5, 0.5], ["Pd", "2h", 0.5, 0.5, 0.3315], ["Pd", "4i", 0, 0.5, 0.1639], ["As", "1a", 0, 0, 0]], "relaxed_in": "r²SCAN", "starting_structure": "a calculated one from the Alexandria database"}, "ground_state": {"method": "r²SCAN", "program": "dft", "energy_above_hull_meV_per_atom": 86, "magnetic_order": "none"}, "notes_on_the_results": {"notes": ["The free electrons' plasma energy is 4.07 eV (4.1 across c and 4.0 along c). The mean ε₁ first rises through zero at 7.24 eV, but with an ε₂ of 2.8 that is too damped to count as a plasmon. With such a loss a zero counts only if its width is under a fifth of its energy, and this one's width is 4.90 eV. The mean ε has no plasmon up to 24 eV.", "The mean ε₂ of the transitions between bands is already over 1 at 0.3 eV, the lowest energy that is looked at, so no onset is given.", "At 633 nm, depending on the polarisation, it reflects 65% across c and 58% along c, a contrast of 7 points.", "The absorption of a small sphere of it in water has no strong, clear peak between 0.5 and 5 eV, but rises to 93 μm² per μm³ by 5 eV. The sphere's plasmon needs ε₁ near −3.5 and a small ε₂.", "From 1.48 eV to 1.59 eV, ε₁ is negative for one polarisation and positive for another, and that is the widest of several such stretches. But to count as hyperbolic it has to be larger in size than ε₂ in both, and no such range is 0.05 eV wide. Within that stretch it comes nearest at 1.52 eV, where ε is 0.32 + 31i across c and −11 + 30i along c."]}, "run_times": {"this_property": ["r²SCAN single point with independent-particle optics (12 atoms, 324 k-points, 162-point k-mesh for the optics, 201 bands, k·p interpolation between the k-points): 1.7 min on 4 vCPUs (AMD EPYC)."]}}